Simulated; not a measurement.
{"formula": "Mn2SiSe4", "space_group": "Pnma", "property": "electronic permittivity and Born charges", "method": {"name": "HSE06 perturbation theory, with the ions held, on the structure from r²SCAN, in its magnetic order", "program": "dft", "known_error": "In our tests of HSE06 on 15 magnetic insulators, beside four in which it gave no value or didn't finish, the electronic permittivity was typically 6% from the measured one, and no crystal's mean error was much over 10%, except in two compounds of Eu, whose values were 20 and 51% too high."}, "notes": ["The indices and the reflectance, at normal incidence, hold well below the gap and above the vibrations, and the polarisability is by Clausius and Mossotti's relation. A single permittivity is a mean over directions, and the single index and the reflectance follow from the mean electronic permittivity. The principal indices are listed lowest first, and the birefringence is their spread.", "Tensors have x along a and y in the plane of a and b, and a Born tensor is that of the atom at its site's listed position, with a row for each direction of the field. An element's sites are numbered in the structure's order.", "The structure's stability wasn't tested in HSE06.", "The remaining notes are on the crystal's structure and ground state.", "r²SCAN can choose the wrong magnetic order, or give one to a crystal that really has none."], "caution": "Some of these results are doubtful; see the notes after them.", "values": {"electronic_permittivity": 6.65, "refractive_index": 2.58, "principal_refractive_indices": [2.533, 2.537, 2.667], "birefringence": 0.133, "reflectance_below_the_gap": 0.195, "electronic_polarisability_Å3_per_formula_unit": 25.1, "electronic_permittivity_tensor": [[6.43, 0, 0], [0, 6.42, 0], [0, 0, 7.11]], "born_charges_e": [{"site": "Mn1", "mean": 2.42, "tensor": [[2.04, -0.59, 0.17], [-0.47, 2.48, -0.33], [-0.01, -0.07, 2.75]]}, {"site": "Mn2", "mean": 2.73, "tensor": [[3.03, 0, 0.1], [0, 2.72, 0], [-0.04, 0, 2.46]]}, {"site": "Si", "mean": 2.58, "tensor": [[2.08, 0, -0.05], [0, 2.25, 0], [-0.03, 0, 3.4]]}, {"site": "Se1", "mean": -1.89, "tensor": [[-2.36, 0, 0.07], [0, -1.43, 0], [0.19, 0, -1.9]]}, {"site": "Se2", "mean": -1.94, "tensor": [[-1.45, 0, -0.06], [0, -1.35, 0], [-0.04, 0, -3.03]]}, {"site": "Se3", "mean": -1.95, "tensor": [[-1.67, 0.26, 0], [0.35, -2.34, 0.08], [-0.07, 0.16, -1.84]]}]}, "structure": {"cell": {"a": 13.281, "b": 7.755, "c": 6.238}, "sites": [["Mn", "4a", 0, 0, 0], ["Mn", "4c", 0.2313, 0.25, 0.4926], ["Si", "4c", 0.4114, 0.25, 0.9058], ["Se", "4c", 0.0696, 0.25, 0.7421], ["Se", "4c", 0.4077, 0.25, 0.2673], ["Se", "8d", 0.1679, 0.5191, 0.2493]], "relaxed_in": "r²SCAN", "starting_structure": "a calculated one from the Materials Project"}, "ground_state": {"method": "r²SCAN", "program": "dft", "energy_above_hull_meV_per_atom": 7, "magnetic_order": "antiferromagnetic"}, "notes_on_the_results": {"notes": ["Those differ slightly, which adds to the error of any difference between the runs, and can by itself fail a check.", "The field's first k-mesh was too coarse, so HSE06's response is from a finer one.", "Where the gap without exact exchange is narrow or closed, as it is here, HSE06's electronic permittivity can be far off.", "The remaining notes are on the crystal's structure and ground state.", "Without a U, the gap in r²SCAN of a compound with moments on an open d shell can be several times too narrow."]}, "run_times": {"this_property": ["HSE06 single point (28 atoms, 18 k-points, spin-polarised): 2.8 min on 16 vCPUs (AMD EPYC).", "HSE06 DFPT permittivity and Born charges with their ground state (28 atoms, 18 k-points, spin-polarised): 8.7 h on 32 vCPUs (AMD EPYC).", "PBEsol+U single point (28 atoms, 18 k-points, spin-polarised): 45 s on 4 vCPUs (AMD EPYC).", "PBEsol+U single point (28 atoms, 72 k-points, spin-polarised): 30 s on 16 vCPUs (AMD EPYC).", "PBEsol+U single point with band energies, 2 runs (28 atoms, 72 k-points, spin-polarised): 39 s (bands at 5 k-points) and 57 s (bands at 42 k-points) on 16 vCPUs (AMD EPYC).", "HSE06 DFPT permittivity and Born charges with their ground state (28 atoms, 64 k-points, further k-points of its own for the field's response, spin-polarised): 3.4 h on 32 vCPUs (Intel Xeon).", "Together these used 389 vCPU-hours."]}}